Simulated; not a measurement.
{"formula": "Sc5IrPt2", "space_group": "Pbam", "property": "electric field gradients and quadrupole couplings", "method": {"name": "r²SCAN", "program": "dft", "known_error": "These runs use's own PAW data, which differ from the ground state's."}, "notes": ["The gradients are for atoms at rest. Vzz is the tensor's principal value of largest size. A coupling is the size of eQVzz/h, for the isotope's tabulated quadrupole moment Q (Stone, IAEA, INDC(NDS)-0833, 2021). A site's number counts its element's sites in the structure's order.", "Spin–orbit coupling is left out, which can move the gradients at and beside Ir and Pt. In our tests it moved some heavy elements' by next to nothing, and Bi's in Bi₂Se₃ by over half.", "We haven't compared a gradient at Pt with measurement, so the known error doesn't cover it."], "caution": "Some of these results are doubtful; see the notes after them.", "values": {"sites": {"Sc1": {"Vzz_1e21_V_per_m2": 1.92, "asymmetry": 0.83, "isotope": "45Sc", "quadrupole_coupling_size_MHz": 10.2, "highest_NQR_line_MHz": 2.02}, "Sc2": {"Vzz_1e21_V_per_m2": -1.69, "asymmetry": 0.41, "isotope": "45Sc", "quadrupole_coupling_size_MHz": 8.98, "highest_NQR_line_MHz": 1.89}, "Sc3": {"Vzz_1e21_V_per_m2": 1.11, "asymmetry": 0.29, "isotope": "45Sc", "quadrupole_coupling_size_MHz": 5.9, "highest_NQR_line_MHz": 1.25}, "Ir": {"Vzz_1e21_V_per_m2": -40.2, "asymmetry": 0.41, "Vzz_axis": "at 81° to its shortest bond (to Sc)", "isotope": "191Ir", "quadrupole_coupling_size_MHz": 792, "highest_NQR_line_MHz": 407}, "Pt": {"Vzz_1e21_V_per_m2": -26.7, "asymmetry": 0.95}}}, "structure": {"cell": {"a": 6.241, "b": 11.012, "c": 4.508}, "sites": [["Sc", "2a", 0, 0, 0], ["Sc", "4g", 0.1516, 0.2832, 0], ["Sc", "4h", 0.1741, 0.5999, 0.5], ["Ir", "2c", 0, 0.5, 0], ["Pt", "4h", 0.0842, 0.8485, 0.5]], "relaxed_in": "r²SCAN", "starting_structure": "a calculated one from the Alexandria database"}, "ground_state": {"method": "r²SCAN", "program": "dft", "energy_above_hull_meV_per_atom": 43, "magnetic_order": "none"}, "notes_on_the_results": {"notes": ["By Löwdin's projections in the DFT code, Ir's d orbitals hold 8.20 electrons, and dxy + dx²−y² − (dxz + dyz)/2 − dz² is +0.01, with z along the axis of Vzz. These counts move charge from anions to cations, so they compare only between sites with like neighbours, and to about 0.03 electron. A positive imbalance makes Vzz more positive, but uneven p orbitals, which aren't counted, often outweigh it.", "The gradient at Pt is what is left of large parts that cancel.", "The gradient at Ir is less sure than the known error says.", "At Sc1, Sc2, Sc3 and Pt, a coarser mesh of k-points may change the gradient by up to a quarter, or by 0.04 × 10²¹ V/m² where it is small.", "Where the asymmetry is near 1, Vzz's sign and axis say little."]}, "run_times": {"this_property": ["r²SCAN single point with electric field gradients (16 atoms, 560 k-points): 3.0 min on 4 vCPUs (Intel Xeon).", "r²SCAN single point with electric field gradients on a coarser k-mesh as a check (16 atoms, 288 k-points): 98 s on 4 vCPUs (Intel Xeon).", "r²SCAN single point (16 atoms, 288 k-points): 25 s on 16 vCPUs (AMD EPYC).", "Together these used 25 vCPU-minutes."]}}